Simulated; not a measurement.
{"formula": "KAlVCl6", "space_group": "P-31c", "property": "effective masses", "method": {"name": "r²SCAN+U+rVV10 without spin–orbit coupling or phonons, as the bare bands' conductivity masses, averaged over each edge's carriers at 300 K", "program": "The DFT code and BoltzTraP2 26.3.1"}, "notes": ["A carrier's mass is the harmonic mean over directions.", "The distance to the next band is the least at one k-point, among the states within 0.1 eV of the edge.", "The masses are averaged over magnetic domains.", "The moments are held in their order, which a real crystal may have lost at 300 K. Another order, even of nearly the same energy, can halve or double a heavy mass.", "Values are capped at 50 mₑ. A heavier mass is only rough, and the interpolation's noise can make it far too light.", "These masses can depend strongly on the U, and with the same U two codes differed by a quarter in one of our tests. Real carriers in such a crystal may hop as small polarons, which are left out.", "The remaining notes are on the crystal's structure and ground state.", "In our tests on five chlorides and bromides, the gap in r²SCAN with a U was up to 1.5 eV too narrow.", "r²SCAN+U+rVV10 can choose the wrong magnetic order, or give one to a crystal that really has none."], "caution": "Some of these results are doubtful; see the notes after them.", "structure": {"cell": {"a": 6.256, "c": 13.603}, "sites": [["K", "2b", 0, 0, 0], ["Al", "2c", "1/3", "2/3", 0.25], ["V", "2d", "2/3", "1/3", 0.25], ["Cl", "12i", 0.0183, 0.3742, 0.1509]], "relaxed_in": "r²SCAN+U+rVV10 (U = 1 eV on V)", "starting_structure": "a calculated one from the Alexandria database"}, "values": {"electron_mass_mₑ": "over 50", "electron_masses_by_direction_mₑ": {"in the ab plane": 46, "along c": "over 50"}, "electron_density_of_states_mass_mₑ": 19, "effective_density_of_conduction_states_at_300_K_per_cm3": 2.1e+21, "distance_to_the_next_conduction_band_of_its_spin_eV": 0.0, "hole_mass_mₑ": 45, "hole_masses_by_direction_mₑ": {"in the ab plane": 32, "along c": "over 50"}, "hole_density_of_states_mass_mₑ": 21, "effective_density_of_valence_states_at_300_K_per_cm3": 2.3e+21, "distance_to_the_next_valence_band_of_its_spin_eV": 0.0}, "ground_state": {"method": "r²SCAN+U+rVV10", "program": "dft", "energy_above_hull_meV_per_atom": 46, "magnetic_order": "antiferromagnetic"}, "notes_on_the_results": {"notes": ["Electrons: 45.7 mₑ in the ab plane and 85 along c, with a harmonic mean of 54. Their density-of-states mass, with all bands and valleys, is 19.3 mₑ. At the edge's own wavevector, the next band of its spin lies 0.03 eV higher. Among the states within 0.1 eV of the edge, that vertical distance falls to zero.", "Holes: 32.4 mₑ in the ab plane and 200 along c, with a harmonic mean of 44.9. Their density-of-states mass, with all bands and valleys, is 20.5 mₑ. At the edge's own wavevector, the next band of its spin lies 0.02 eV lower. Among the states within 0.1 eV of the edge, that vertical distance falls to zero.", "The magnetic cell is twice as large as the crystal's primitive cell. That folds the bands, so the next band can be the same one, brought from another wavevector."], "on_the_method": {"known_error": "We have no test on magnets or on bands as narrow as its electrons' and holes', whose masses depend strongly on the functional and the U, and whose real carriers often hop as small polarons."}}, "run_times": {"this_property": ["r²SCAN+U+rVV10 single point with band energies, 5 runs (36 atoms, 54 k-points, spin-polarised): from 73 s (bands at 22 k-points) to 9.6 min (bands at 320 k-points) on 16 vCPUs (Intel Xeon), summing to 25 min.", "BoltzTraP2, band interpolation and Boltzmann transport (36 atoms, 28 bands, 166 irreducible k-points): 7 s on 4 vCPUs (AMD EPYC).", "Together these used 6.6 vCPU-hours."]}}